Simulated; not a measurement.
{"formula": "Mg2Ni3Cu", "space_group": "R-3m", "property": "plasma frequency and Fermi velocity", "method": {"name": "r²SCAN", "program": "The DFT code and BoltzTraP2 26.3.1", "known_error": "In our tests on 28 metals, its plasma frequencies missed the measured ones by 13% in the median and were mostly too high, most of all in the magnets Fe and FeSn, at 1.7 and 2.6 times the measured."}, "notes": ["BoltzTraP2 interpolated the bands from 1834 irreducible k-points. The sums over the Fermi surface are at 300 K, without spin–orbit coupling. The plasma frequency is Drude's, unscreened. All electrons are taken to have one mean free path λ, which isn't calculated. Correlations that make electrons heavier are left out."], "values": {"plasma_frequency_eV": 4.77, "rms_fermi_velocity_1e5_m_per_s": 4.04, "resistivity_times_mean_free_path_1e-16_ohm_m2": 9.15, "lowest_plasma_frequency_eV": 4.58, "highest_plasma_frequency_eV": 4.87, "resistivity_times_mean_free_path_along_best_axis_1e-16_ohm_m2": 8.66, "resistivity_times_mean_free_path_along_worst_axis_1e-16_ohm_m2": 10.3}, "structure": {"cell": {"a": 4.803, "c": 11.794}, "sites": [["Mg", "6c", 0, 0, 0.3763], ["Ni", "9d", 0.5, 0, 0.5], ["Cu", "3a", 0, 0, 0]], "relaxed_in": "r²SCAN", "starting_structure": "a calculated one from the Alexandria database"}, "ground_state": {"method": "r²SCAN", "program": "dft", "energy_above_hull_meV_per_atom": 19, "magnetic_order": "none"}, "notes_on_the_results": {"notes": ["The plasma frequency is 4.87 eV in the ab plane and 4.58 along c, with a root mean square of 4.77. On their own k-mesh, these sums have 0.70 states per eV and atom at the Fermi level.", "The resistivity times λ is 8.66 × 10⁻¹⁶ Ω m² in the ab plane and 10.3 along c, with a harmonic mean of 9.15."]}, "run_times": {"this_property": ["r²SCAN single point with band energies, 5 runs (6 atoms, 8×8×8 k-mesh): from 11 s (bands at 111 k-points) to 21 s (bands at 320 k-points) on 4 vCPUs (AMD EPYC), summing to 88 s.", "r²SCAN single point with band energies, 4 runs (6 atoms, 8×8×8 k-mesh): from 7 s to 9 s (both of those: bands at 611 k-points) on 16 vCPUs (AMD EPYC), summing to 33 s.", "BoltzTraP2, band interpolation and Boltzmann transport, 4 runs (6 atoms, 6 bands): from 10 s (111 irreducible k-points) to 37 s (1,834 irreducible k-points) on 4 vCPUs (AMD EPYC), summing to 72 s.", "Together these used 19 vCPU-minutes."]}}